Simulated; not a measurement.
{"material": "amorphous B₂O₃ on 4H-SiC", "family": "amorphous insulators on GaN and silicon carbide", "design": {"channel": "4H-SiC", "host": "B", "guest": null, "share": 0.1, "nitrogen": 0}, "what": "one periodic stack of amorphous B₂O₃ and 4H-SiC(0001), with two interfaces", "formula": "B50C120H24O87Si120", "method": "Quenched from the melt with the learned potential PET-MAD, and partly relaxed in r²SCAN with the channel's inner planes held. The barriers use this stack's line-up, HSE06 edges for the channel, and dielectric-dependent PBE0 edges for the vibrating glass. The channel is two mirrored halves, whose backs are capped with hydrogen and face each other across a gap.", "check_against_measurements": {"summary": "Barriers for holes were compared with 18 photoemission values from three groups, mostly of simple oxides on GaN. A change of insulator within one group's values was 0.63 eV off, against 1.03 eV for predicting no change, but among the metal oxides alone it was hardly better than predicting no change. Barriers for electrons failed the same check (1.6 eV off, no better than no change), and oxynitrides, the interface's own dipole and the other properties are unchecked.", "properties": {"barrier for holes": {"bar": "missed, with an error in a change of 0.63 eV, where 0.5 was allowed and predicting no change gives 1.03", "least_change_taken_as_resolved": "0.65 eV"}}, "failed": {"barrier for electrons": "an error in a change of 1.63 eV, against a bar of 0.50 and 1.60 for predicting no change"}}, "known_limit": "Against 12 measured cases on GaN and SiC, ten of this method's conduction edges were within about 0.8 eV, as often high as low. MgO's was about 3 eV too low, and that of an oxide of Al and Ti 1.5 eV too high. So a change in the barrier for electrons between insulators was no better than predicting none.", "caveats": ["By our own rule, a cell is partly crystallised if its cations' strongest Bragg peak is over half a perfect crystal's. Glassy ones have 0.15 to 0.4 of it, and some lie between.", "The hybrid's gaps of these glasses can miss those of real films by about 2 eV either way. Silica's is 9.9 eV against a measured 8.9 (Afanas'ev and Stesmans, 2000), and MgO's barriers on GaN are 2.3 eV for holes and 0.1 for electrons, against a measured 1.2 and 2.8 (Supardan and colleagues, 2019)."], "quench_ps": 13.8, "partly_crystallised": false, "strongest_bragg_peak_of_the_cations": 0.147, "barriers_ev": {"electrons": 3.73, "holes": 3.516}, "r2scan_gap_at_one_k_point_ev": 3.096, "largest_force_left_ev_angstrom": 0.128, "structure_from_learned_potential": {"lattice_angstrom": [[9.228, 5.328, 0.0], [-9.228, 5.328, 0.0], [0.0, 0.0, 49.832]], "sites_fractional": [["Si", 0.9906, 0.4978, 0.5513], ["Si", 0.1671, 0.8357, 0.5483], ["Si", 0.9965, 0.9952, 0.5498], ["Si", 0.1594, 0.3304, 0.5505], ["Si", 0.3324, 0.6677, 0.5496], ["Si", 0.3369, 0.17, 0.5498], ["Si", 0.5014, 0.501, 0.5509], ["Si", 0.6558, 0.8328, 0.5489], ["Si", 0.4887, 0.9958, 0.5495], ["Si", 0.6604, 0.331, 0.5478], ["Si", 0.8328, 0.6752, 0.5502], ["Si", 0.8355, 0.166, 0.5496], ["C", 0.1618, 0.6631, 0.5384], ["C", 0.3308, 0.0031, 0.5359], ["C", 0.1649, 0.1653, 0.5388], ["C", 0.3309, 0.4976, 0.539], ["C", 0.4933, 0.8339, 0.5358], ["C", 0.4972, 0.3357, 0.5361], ["C", 0.6635, 0.6685, 0.5375], ["C", 0.8297, 0.9968, 0.5375], ["C", 0.6638, 0.1622, 0.5381], ["C", 0.8284, 0.5028, 0.5381], ["C", 1.0, 0.8331, 0.5364], ["C", 0.9972, 0.3355, 0.537], ["Si", 0.1655, 0.6653, 0.4998], ["Si", 0.3331, 0.0009, 0.4988], ["Si", 0.1664, 0.1663, 0.4999], ["Si", 0.333, 0.4993, 0.5], ["Si", 0.4988, 0.8337, 0.4988], ["Si", 0.4992, 0.3341, 0.4989], ["Si", 0.666, 0.6666, 0.4995], ["Si", 0.8326, 0.9993, 0.4995], ["Si", 0.6661, 0.1652, 0.4996], ["Si", 0.8328, 0.501, 0.4997], ["Si", 1.0, 0.8333, 0.499], ["Si", 0.9997, 0.3343, 0.4994], ["C", 0.1667, 0.5, 0.4869], ["C", 0.3333, 0.8333, 0.4869], ["C", 0.1667, 1.0, 0.4869], ["C", 0.3333, 0.3333, 0.4869], ["C", 0.5, 0.6667, 0.4869], ["C", 0.5, 0.1667, 0.4869], ["C", 0.6667, 0.5, 0.4869], ["C", 0.8333, 0.8333, 0.4869], ["C", 0.6667, 1.0, 0.4869], ["C", 0.8333, 0.3333, 0.4869], ["C", 0.0, 0.6667, 0.4869], ["C", 0.0, 0.1667, 0.4869], ["Si", 0.1667, 0.5, 0.4489], ["Si", 0.3333, 0.8333, 0.4489], ["Si", 0.1667, 1.0, 0.4489], ["Si", 0.3333, 0.3333, 0.4489], ["Si", 0.5, 0.6667, 0.4489], ["Si", 0.5, 0.1667, 0.4489], ["Si", 0.6667, 0.5, 0.4489], ["Si", 0.8333, 0.8333, 0.4489], ["Si", 0.6667, 1.0, 0.4489], ["Si", 0.8333, 0.3333, 0.4489], ["Si", 0.0, 0.6667, 0.4489], ["Si", 0.0, 0.1667, 0.4489], ["C", 0.1667, 0.6667, 0.4362], ["C", 0.3333, 0.0, 0.4362], ["C", 0.1667, 0.1667, 0.4362], ["C", 0.3333, 0.5, 0.4362], ["C", 0.5, 0.8333, 0.4362], ["C", 0.5, 0.3333, 0.4362], ["C", 0.6667, 0.6667, 0.4362], ["C", 0.8333, 0.0, 0.4362], ["C", 0.6667, 0.1667, 0.4362], ["C", 0.8333, 0.5, 0.4362], ["C", 0.0, 0.8333, 0.4362], ["C", 0.0, 0.3333, 0.4362], ["Si", 0.1667, 0.6667, 0.3983], ["Si", 0.3333, 0.0, 0.3983], ["Si", 0.1667, 0.1667, 0.3983], ["Si", 0.3333, 0.5, 0.3983], ["Si", 0.5, 0.8333, 0.3983], ["Si", 0.5, 0.3333, 0.3983], ["Si", 0.6667, 0.6667, 0.3983], ["Si", 0.8333, 0.0, 0.3983], ["Si", 0.6667, 0.1667, 0.3983], ["Si", 0.8333, 0.5, 0.3983], ["Si", 0.0, 0.8333, 0.3983], ["Si", 0.0, 0.3333, 0.3983], ["C", 1.0, 0.5, 0.3858], ["C", 0.1667, 0.8333, 0.3858], ["C", 0.0, 0.0, 0.3858], ["C", 0.1667, 0.3333, 0.3858], ["C", 0.3333, 0.6667, 0.3858], ["C", 0.3333, 0.1667, 0.3858], ["C", 0.5, 0.5, 0.3858], ["C", 0.6667, 0.8333, 0.3858], ["C", 0.5, 1.0, 0.3858], ["C", 0.6667, 0.3333, 0.3858], ["C", 0.8333, 0.6667, 0.3858], ["C", 0.8333, 0.1667, 0.3858], ["Si", 1.0, 0.5, 0.3478], ["Si", 0.1667, 0.8333, 0.3478], ["Si", 0.0, 0.0, 0.3478], ["Si", 0.1667, 0.3333, 0.3478], ["Si", 0.3333, 0.6667, 0.3478], ["Si", 0.3333, 0.1667, 0.3478], ["Si", 0.5, 0.5, 0.3478], ["Si", 0.6667, 0.8333, 0.3478], ["Si", 0.5, 1.0, 0.3478], ["Si", 0.6667, 0.3333, 0.3478], ["Si", 0.8333, 0.6667, 0.3478], ["Si", 0.8333, 0.1667, 0.3478], ["C", 0.1667, 0.6667, 0.3352], ["C", 0.3333, 0.0, 0.3352], ["C", 0.1667, 0.1667, 0.3352], ["C", 0.3333, 0.5, 0.3352], ["C", 0.5, 0.8333, 0.3352], ["C", 0.5, 0.3333, 0.3352], ["C", 0.6667, 0.6667, 0.3352], ["C", 0.8333, 0.0, 0.3352], ["C", 0.6667, 0.1667, 0.3352], ["C", 0.8333, 0.5, 0.3352], ["C", 0.0, 0.8333, 0.3352], ["C", 0.0, 0.3333, 0.3352], ["H", 0.1667, 0.6667, 0.3137], ["H", 0.3333, 0.0, 0.3137], ["H", 0.1667, 0.1667, 0.3137], ["H", 0.3333, 0.5, 0.3137], ["H", 0.5, 0.8333, 0.3137], ["H", 0.5, 0.3333, 0.3137], ["H", 0.6667, 0.6667, 0.3137], ["H", 0.8333, 0.0, 0.3137], ["H", 0.6667, 0.1667, 0.3137], ["H", 0.8333, 0.5, 0.3137], ["H", 0.0, 0.8333, 0.3137], ["H", 0.0, 0.3333, 0.3137], ["Si", 0.0026, 0.4993, 0.0028], ["Si", 0.1747, 0.8426, 0.9981], ["Si", 0.9943, 0.0024, 0.9987], ["Si", 0.1619, 0.3377, 0.9996], ["Si", 0.338, 0.6689, 0.9998], ["Si", 0.3322, 0.1724, 0.0018], ["Si", 0.4997, 0.495, 0.0017], ["Si", 0.6576, 0.8245, 0.9991], ["Si", 0.4955, 0.0013, 0.9998], ["Si", 0.6715, 0.3375, 0.0003], ["Si", 0.8334, 0.6595, 0.9987], ["Si", 0.8319, 0.1618, 0.0003], ["C", 0.1712, 0.6721, 0.0116], ["C", 0.3331, 0.0044, 0.0134], ["C", 0.1618, 0.1689, 0.0121], ["C", 0.3327, 0.4997, 0.0126], ["C", 0.4995, 0.8358, 0.0126], ["C", 0.503, 0.3325, 0.0139], ["C", 0.6681, 0.6645, 0.0121], ["C", 0.8261, 0.9928, 0.0124], ["C", 0.6662, 0.1665, 0.0113], ["C", 0.8364, 0.5006, 0.0139], ["C", 0.0006, 0.8344, 0.0094], ["C", 0.9964, 0.3296, 0.014], ["Si", 0.1682, 0.6687, 0.0502], ["Si", 0.3331, 0.0005, 0.0508], ["Si", 0.1651, 0.1671, 0.0503], ["Si", 0.3329, 0.4998, 0.0506], ["Si", 0.5002, 0.834, 0.0505], ["Si", 0.5009, 0.3331, 0.0512], ["Si", 0.6676, 0.6667, 0.0503], ["Si", 0.8316, 0.9981, 0.0503], ["Si", 0.6665, 0.1666, 0.0501], ["Si", 0.8335, 0.5002, 0.0511], ["Si", 0.0002, 0.8336, 0.0494], ["Si", 0.9992, 0.332, 0.0512], ["C", 0.1667, 0.5, 0.0631], ["C", 0.3333, 0.8333, 0.0631], ["C", 0.1667, 1.0, 0.0631], ["C", 0.3333, 0.3333, 0.0631], ["C", 0.5, 0.6667, 0.0631], ["C", 0.5, 0.1667, 0.0631], ["C", 0.6667, 0.5, 0.0631], ["C", 0.8333, 0.8333, 0.0631], ["C", 0.6667, 1.0, 0.0631], ["C", 0.8333, 0.3333, 0.0631], ["C", 0.0, 0.6667, 0.0631], ["C", 0.0, 0.1667, 0.0631], ["Si", 0.1667, 0.5, 0.1011], ["Si", 0.3333, 0.8333, 0.1011], ["Si", 0.1667, 1.0, 0.1011], ["Si", 0.3333, 0.3333, 0.1011], ["Si", 0.5, 0.6667, 0.1011], ["Si", 0.5, 0.1667, 0.1011], ["Si", 0.6667, 0.5, 0.1011], ["Si", 0.8333, 0.8333, 0.1011], ["Si", 0.6667, 1.0, 0.1011], ["Si", 0.8333, 0.3333, 0.1011], ["Si", 0.0, 0.6667, 0.1011], ["Si", 0.0, 0.1667, 0.1011], ["C", 0.1667, 0.6667, 0.1137], ["C", 0.3333, 0.0, 0.1137], ["C", 0.1667, 0.1667, 0.1137], ["C", 0.3333, 0.5, 0.1137], ["C", 0.5, 0.8333, 0.1137], ["C", 0.5, 0.3333, 0.1137], ["C", 0.6667, 0.6667, 0.1137], ["C", 0.8333, 0.0, 0.1137], ["C", 0.6667, 0.1667, 0.1137], ["C", 0.8333, 0.5, 0.1137], ["C", 0.0, 0.8333, 0.1137], ["C", 0.0, 0.3333, 0.1137], ["Si", 0.1667, 0.6667, 0.1516], ["Si", 0.3333, 0.0, 0.1516], ["Si", 0.1667, 0.1667, 0.1516], ["Si", 0.3333, 0.5, 0.1516], ["Si", 0.5, 0.8333, 0.1516], ["Si", 0.5, 0.3333, 0.1516], ["Si", 0.6667, 0.6667, 0.1516], ["Si", 0.8333, 0.0, 0.1516], ["Si", 0.6667, 0.1667, 0.1516], ["Si", 0.8333, 0.5, 0.1516], ["Si", 0.0, 0.8333, 0.1516], ["Si", 0.0, 0.3333, 0.1516], ["C", 1.0, 0.5, 0.1641], ["C", 0.1667, 0.8333, 0.1641], ["C", 0.0, 0.0, 0.1641], ["C", 0.1667, 0.3333, 0.1641], ["C", 0.3333, 0.6667, 0.1641], ["C", 0.3333, 0.1667, 0.1641], ["C", 0.5, 0.5, 0.1641], ["C", 0.6667, 0.8333, 0.1641], ["C", 0.5, 1.0, 0.1641], ["C", 0.6667, 0.3333, 0.1641], ["C", 0.8333, 0.6667, 0.1641], ["C", 0.8333, 0.1667, 0.1641], ["Si", 1.0, 0.5, 0.2021], ["Si", 0.1667, 0.8333, 0.2021], ["Si", 0.0, 0.0, 0.2021], ["Si", 0.1667, 0.3333, 0.2021], ["Si", 0.3333, 0.6667, 0.2021], ["Si", 0.3333, 0.1667, 0.2021], ["Si", 0.5, 0.5, 0.2021], ["Si", 0.6667, 0.8333, 0.2021], ["Si", 0.5, 1.0, 0.2021], ["Si", 0.6667, 0.3333, 0.2021], ["Si", 0.8333, 0.6667, 0.2021], ["Si", 0.8333, 0.1667, 0.2021], ["C", 0.1667, 0.6667, 0.2148], ["C", 0.3333, 0.0, 0.2148], ["C", 0.1667, 0.1667, 0.2148], ["C", 0.3333, 0.5, 0.2148], ["C", 0.5, 0.8333, 0.2148], ["C", 0.5, 0.3333, 0.2148], ["C", 0.6667, 0.6667, 0.2148], ["C", 0.8333, 0.0, 0.2148], ["C", 0.6667, 0.1667, 0.2148], ["C", 0.8333, 0.5, 0.2148], ["C", 0.0, 0.8333, 0.2148], ["C", 0.0, 0.3333, 0.2148], ["H", 0.1667, 0.6667, 0.2362], ["H", 0.3333, 0.0, 0.2362], ["H", 0.1667, 0.1667, 0.2362], ["H", 0.3333, 0.5, 0.2362], ["H", 0.5, 0.8333, 0.2362], ["H", 0.5, 0.3333, 0.2362], ["H", 0.6667, 0.6667, 0.2362], ["H", 0.8333, 0.0, 0.2362], ["H", 0.6667, 0.1667, 0.2362], ["H", 0.8333, 0.5, 0.2362], ["H", 0.0, 0.8333, 0.2362], ["H", 0.0, 0.3333, 0.2362], ["O", 0.4709, 0.809, 0.8685], ["O", 0.8286, 0.1832, 0.8933], ["B", 0.4636, 0.7098, 0.721], ["O", 0.4054, 0.9906, 0.7522], ["B", 0.4884, 0.6877, 0.955], ["B", 0.5722, 0.5585, 0.7412], ["O", 0.4065, 0.6525, 0.6968], ["O", 0.3701, 0.1818, 0.5827], ["O", 0.363, 0.0805, 0.9344], ["O", 0.8722, 0.0517, 0.927], ["B", 0.5663, 0.5469, 0.6095], ["B", 0.7585, 0.1822, 0.8698], ["B", 0.5579, 0.7552, 0.6331], ["O", 0.3, 0.9372, 0.6216], ["O", 0.5008, 0.4795, 0.9698], ["B", 0.9148, 0.4136, 0.6083], ["O", 0.5378, 0.6645, 0.802], ["B", 0.9617, 0.4806, 0.9183], ["B", 0.3759, 0.8558, 0.7445], ["B", 0.685, 0.44, 0.8003], ["O", 0.5484, 0.8769, 0.7847], ["B", 0.2194, 0.665, 0.7765], ["O", 0.4714, 0.0016, 0.967], ["B", 0.801, 0.6515, 0.6728], ["B", 0.0391, 0.1045, 0.7046], ["B", 0.3351, 0.7269, 0.8771], ["O", 0.7088, 0.6131, 0.7505], ["B", 0.1107, 0.523, 0.6857], ["O", 0.1354, 0.9995, 0.6414], ["O", 0.8107, 0.3053, 0.856], ["O", 0.9626, 0.1734, 0.7532], ["O", 0.906, 0.0112, 0.7167], ["B", 0.1468, 0.6202, 0.8866], ["B", 0.8965, 0.0728, 0.9535], ["O", 0.0124, 0.49, 0.9705], ["O", 0.3016, 0.1172, 0.675], ["O", 0.9098, 0.3521, 0.7389], ["O", 0.6338, 0.3105, 0.5799], ["B", 0.7875, 0.0576, 0.9072], ["O", 0.6219, 0.8277, 0.5812], ["O", 0.2087, 0.2101, 0.7659], ["O", 0.6633, 0.9323, 0.8998], ["O", 0.4829, 0.4134, 0.7362], ["B", 0.7917, 0.5505, 0.7556], ["O", 0.1983, 0.3999, 0.7541], ["O", 0.058, 0.0783, 0.6786], ["B", 0.9385, 0.2914, 0.7599], ["B", 0.0177, 0.6473, 0.6578], ["B", 0.4728, 0.2795, 0.7377], ["O", 0.1859, 0.8506, 0.5808], ["O", 0.0682, 0.7546, 0.6389], ["O", 0.0406, 0.4192, 0.9288], ["O", 0.9457, 0.3248, 0.7861], ["B", 0.3327, 0.5135, 0.6868], ["B", 0.5343, 0.4518, 0.6806], ["O", 0.6558, 0.1031, 0.7634], ["B", 0.4695, 0.736, 0.793], ["O", 0.8615, 0.7933, 0.6653], ["B", 0.7944, 0.8261, 0.6458], ["O", 0.9855, 0.342, 0.6166], ["O", 0.6597, 0.5813, 0.6812], ["O", 0.8414, 0.7129, 0.5825], ["B", 0.5345, 0.1112, 0.7573], ["O", 0.2127, 0.8806, 0.9655], ["O", 0.6945, 0.3615, 0.9676], ["O", 0.6398, 0.0543, 0.8617], ["O", 0.1871, 0.4509, 0.684], ["O", 0.5336, 0.3242, 0.6827], ["B", 0.9513, 0.4863, 0.7284], ["O", 0.8476, 0.8544, 0.6203], ["O", 0.4952, 0.8228, 0.6205], ["O", 0.6218, 0.7886, 0.9662], ["O", 0.8407, 0.1474, 0.9675], ["O", 0.3288, 0.1961, 0.97], ["O", 0.1305, 0.3151, 0.5831], ["O", 0.4172, 0.3366, 0.9304], ["O", 0.45, 0.9765, 0.5823], ["O", 0.2662, 0.7305, 0.9009], ["B", 0.4589, 0.4667, 0.9435], ["O", 0.8052, 0.4046, 0.6235], ["O", 0.4685, 0.8382, 0.7281], ["B", 0.99, 0.4606, 0.7968], ["O", 0.3626, 0.6693, 0.967], ["O", 0.9759, 0.0196, 0.9662], ["O", 0.5459, 0.2461, 0.7563], ["O", 0.1433, 0.3588, 0.9668], ["O", 0.217, 0.6165, 0.8633], ["O", 0.4001, 0.4404, 0.6787], ["O", 0.3406, 0.4239, 0.7949], ["B", 0.1407, 0.2504, 0.7451], ["B", 0.9977, 0.2734, 0.5945], ["B", 0.2582, 0.351, 0.7738], ["O", 0.4716, 0.5939, 0.9338], ["B", 0.0673, 0.4202, 0.9553], ["O", 0.9618, 0.4891, 0.5839], ["O", 0.8842, 0.5616, 0.7357], ["O", 0.8466, 0.4813, 0.9302], ["B", 0.7947, 0.4886, 0.9547], ["O", 0.6948, 0.3609, 0.8212], ["O", 0.9818, 0.9734, 0.5824], ["B", 0.5056, 0.2468, 0.5946], ["O", 0.5202, 0.6522, 0.7384], ["O", 0.5166, 0.5001, 0.5837], ["O", 0.5744, 0.4658, 0.8014], ["O", 0.7862, 0.4878, 0.78], ["B", 0.1657, 0.0695, 0.6655], ["O", 0.1026, 0.5877, 0.6627], ["O", 0.8676, 0.1774, 0.582], ["B", 0.8674, 0.04, 0.7408], ["B", 0.6503, 0.9716, 0.7676], ["B", 0.6747, 0.3989, 0.6215], ["B", 0.1688, 0.8963, 0.6341], ["B", 0.5902, 0.9321, 0.877], ["O", 0.7467, 0.9452, 0.7543], ["O", 0.1444, 0.2158, 0.7184], ["O", 0.0774, 0.5809, 0.7824], ["B", 0.3459, 0.9832, 0.9548], ["O", 0.8308, 0.622, 0.9663], ["O", 0.2499, 0.7395, 0.753], ["O", 0.8861, 0.5898, 0.6709], ["O", 0.5371, 0.2713, 0.6211], ["O", 0.3224, 0.6707, 0.7936], ["B", 0.3139, 0.9218, 0.5952], ["O", 0.6664, 0.8226, 0.6511], ["O", 0.358, 0.6902, 0.5821], ["B", 0.4887, 0.7834, 0.5941], ["O", 0.051, 0.5389, 0.7085], ["O", 0.6695, 0.5246, 0.6215], ["O", 0.3929, 0.1788, 0.7187], ["O", 0.0069, 0.5459, 0.8939], ["B", 0.891, 0.8452, 0.5956], ["B", 0.8167, 0.3742, 0.8327], ["B", 0.4053, 0.2071, 0.692], ["O", 0.5112, 0.6158, 0.6239], ["B", 0.3729, 0.2067, 0.9438], ["B", 0.483, 0.5181, 0.7997], ["O", 0.9502, 0.4671, 0.8224]]}, "structure_after_r2scan": {"lattice_angstrom": [[9.228, 5.328, 0.0], [-9.228, 5.328, 0.0], [0.0, 0.0, 49.832]], "sites_fractional": [["Si", 0.9918, 0.4982, 0.5513], ["Si", 0.1688, 0.836, 0.5486], ["Si", 0.9983, 0.9956, 0.5495], ["Si", 0.1607, 0.3307, 0.5506], ["Si", 0.335, 0.6683, 0.5501], ["Si", 0.3386, 0.1692, 0.5498], ["Si", 0.5026, 0.4997, 0.5506], ["Si", 0.6583, 0.8326, 0.5486], ["Si", 0.4916, 0.996, 0.5491], ["Si", 0.6622, 0.3305, 0.5478], ["Si", 0.8341, 0.6746, 0.55], ["Si", 0.8367, 0.166, 0.5495], ["C", 0.1638, 0.6636, 0.5387], ["C", 0.3323, 0.0026, 0.5358], ["C", 0.1668, 0.166, 0.5389], ["C", 0.3322, 0.4979, 0.5392], ["C", 0.4954, 0.8336, 0.5357], ["C", 0.4987, 0.335, 0.5361], ["C", 0.6647, 0.6678, 0.5374], ["C", 0.8312, 0.9972, 0.5374], ["C", 0.6659, 0.1626, 0.5379], ["C", 0.8296, 0.5025, 0.5381], ["C", 0.0018, 0.8332, 0.5364], ["C", 0.9985, 0.3358, 0.5369], ["Si", 0.1659, 0.6654, 0.5], ["Si", 0.3332, 0.0008, 0.4988], ["Si", 0.167, 0.1663, 0.5], ["Si", 0.333, 0.4994, 0.5001], ["Si", 0.4991, 0.8336, 0.4988], ["Si", 0.4993, 0.3338, 0.499], ["Si", 0.6662, 0.6664, 0.4995], ["Si", 0.8327, 0.9993, 0.4994], ["Si", 0.6664, 0.165, 0.4996], ["Si", 0.8329, 0.501, 0.4997], ["Si", 0.0004, 0.8332, 0.4991], ["Si", 0.9999, 0.3343, 0.4995], ["C", 0.1667, 0.5, 0.4869], ["C", 0.3333, 0.8333, 0.4869], ["C", 0.1667, 1.0, 0.4869], ["C", 0.3333, 0.3333, 0.4869], ["C", 0.5, 0.6667, 0.4869], ["C", 0.5, 0.1667, 0.4869], ["C", 0.6667, 0.5, 0.4869], ["C", 0.8333, 0.8333, 0.4869], ["C", 0.6667, 1.0, 0.4869], ["C", 0.8333, 0.3333, 0.4869], ["C", 0.0, 0.6667, 0.4869], ["C", 0.0, 0.1667, 0.4869], ["Si", 0.1667, 0.5, 0.4489], ["Si", 0.3333, 0.8333, 0.4489], ["Si", 0.1667, 1.0, 0.4489], ["Si", 0.3333, 0.3333, 0.4489], ["Si", 0.5, 0.6667, 0.4489], ["Si", 0.5, 0.1667, 0.4489], ["Si", 0.6667, 0.5, 0.4489], ["Si", 0.8333, 0.8333, 0.4489], ["Si", 0.6667, 1.0, 0.4489], ["Si", 0.8333, 0.3333, 0.4489], ["Si", 0.0, 0.6667, 0.4489], ["Si", 0.0, 0.1667, 0.4489], ["C", 0.1667, 0.6667, 0.4362], ["C", 0.3333, 0.0, 0.4362], ["C", 0.1667, 0.1667, 0.4362], ["C", 0.3333, 0.5, 0.4362], ["C", 0.5, 0.8333, 0.4362], ["C", 0.5, 0.3333, 0.4362], ["C", 0.6667, 0.6667, 0.4362], ["C", 0.8333, 0.0, 0.4362], ["C", 0.6667, 0.1667, 0.4362], ["C", 0.8333, 0.5, 0.4362], ["C", 0.0, 0.8333, 0.4362], ["C", 0.0, 0.3333, 0.4362], ["Si", 0.1667, 0.6667, 0.3983], ["Si", 0.3333, 0.0, 0.3983], ["Si", 0.1667, 0.1667, 0.3983], ["Si", 0.3333, 0.5, 0.3983], ["Si", 0.5, 0.8333, 0.3983], ["Si", 0.5, 0.3333, 0.3983], ["Si", 0.6667, 0.6667, 0.3983], ["Si", 0.8333, 0.0, 0.3983], ["Si", 0.6667, 0.1667, 0.3983], ["Si", 0.8333, 0.5, 0.3983], ["Si", 0.0, 0.8333, 0.3983], ["Si", 0.0, 0.3333, 0.3983], ["C", 1.0, 0.5, 0.3858], ["C", 0.1667, 0.8333, 0.3858], ["C", 0.0, 0.0, 0.3858], ["C", 0.1667, 0.3333, 0.3858], ["C", 0.3333, 0.6667, 0.3858], ["C", 0.3333, 0.1667, 0.3858], ["C", 0.5, 0.5, 0.3858], ["C", 0.6667, 0.8333, 0.3858], ["C", 0.5, 1.0, 0.3858], ["C", 0.6667, 0.3333, 0.3858], ["C", 0.8333, 0.6667, 0.3858], ["C", 0.8333, 0.1667, 0.3858], ["Si", 1.0, 0.5, 0.3478], ["Si", 0.1667, 0.8333, 0.3478], ["Si", 0.0, 0.0, 0.3478], ["Si", 0.1667, 0.3333, 0.3478], ["Si", 0.3333, 0.6667, 0.3478], ["Si", 0.3333, 0.1667, 0.3478], ["Si", 0.5, 0.5, 0.3478], ["Si", 0.6667, 0.8333, 0.3478], ["Si", 0.5, 1.0, 0.3478], ["Si", 0.6667, 0.3333, 0.3478], ["Si", 0.8333, 0.6667, 0.3478], ["Si", 0.8333, 0.1667, 0.3478], ["C", 0.1667, 0.6667, 0.3352], ["C", 0.3333, 0.0, 0.3352], ["C", 0.1667, 0.1667, 0.3352], ["C", 0.3333, 0.5, 0.3352], ["C", 0.5, 0.8333, 0.3352], ["C", 0.5, 0.3333, 0.3352], ["C", 0.6667, 0.6667, 0.3352], ["C", 0.8333, 0.0, 0.3352], ["C", 0.6667, 0.1667, 0.3352], ["C", 0.8333, 0.5, 0.3352], ["C", 0.0, 0.8333, 0.3352], ["C", 0.0, 0.3333, 0.3352], ["H", 0.1667, 0.6667, 0.3137], ["H", 0.3333, 0.0, 0.3137], ["H", 0.1667, 0.1667, 0.3137], ["H", 0.3333, 0.5, 0.3137], ["H", 0.5, 0.8333, 0.3137], ["H", 0.5, 0.3333, 0.3137], ["H", 0.6667, 0.6667, 0.3137], ["H", 0.8333, 0.0, 0.3137], ["H", 0.6667, 0.1667, 0.3137], ["H", 0.8333, 0.5, 0.3137], ["H", 0.0, 0.8333, 0.3137], ["H", 0.0, 0.3333, 0.3137], ["Si", 0.0023, 0.4979, 0.003], ["Si", 0.1748, 0.8413, 0.9983], ["Si", 0.9967, 0.0007, 0.9999], ["Si", 0.163, 0.3373, 0.9996], ["Si", 0.3374, 0.6682, 0.0], ["Si", 0.3325, 0.1717, 0.0018], ["Si", 0.5003, 0.4943, 0.0016], ["Si", 0.6569, 0.823, 0.9994], ["Si", 0.496, 0.0008, 0.9998], ["Si", 0.6724, 0.3373, 0.0], ["Si", 0.8345, 0.6596, 0.9991], ["Si", 0.8336, 0.1605, 0.0001], ["C", 0.1707, 0.6708, 0.0117], ["C", 0.3336, 0.0041, 0.0134], ["C", 0.1631, 0.1688, 0.0124], ["C", 0.3336, 0.4994, 0.0126], ["C", 0.4993, 0.8354, 0.0127], ["C", 0.5036, 0.3318, 0.0137], ["C", 0.6684, 0.6636, 0.0122], ["C", 0.8266, 0.9916, 0.0126], ["C", 0.6675, 0.1661, 0.0109], ["C", 0.8366, 0.4997, 0.014], ["C", 0.0016, 0.833, 0.0101], ["C", 0.997, 0.3286, 0.0139], ["Si", 0.1682, 0.6685, 0.0502], ["Si", 0.3332, 0.0005, 0.0507], ["Si", 0.1655, 0.1674, 0.0504], ["Si", 0.3329, 0.4995, 0.0505], ["Si", 0.5, 0.834, 0.0505], ["Si", 0.5011, 0.3329, 0.051], ["Si", 0.6676, 0.6665, 0.0503], ["Si", 0.8313, 0.9978, 0.0504], ["Si", 0.6668, 0.1665, 0.0499], ["Si", 0.8334, 0.4998, 0.0511], ["Si", 0.0004, 0.8331, 0.0496], ["Si", 0.9992, 0.3316, 0.0511], ["C", 0.1667, 0.5, 0.0631], ["C", 0.3333, 0.8333, 0.0631], ["C", 0.1667, 1.0, 0.0631], ["C", 0.3333, 0.3333, 0.0631], ["C", 0.5, 0.6667, 0.0631], ["C", 0.5, 0.1667, 0.0631], ["C", 0.6667, 0.5, 0.0631], ["C", 0.8333, 0.8333, 0.0631], ["C", 0.6667, 1.0, 0.0631], ["C", 0.8333, 0.3333, 0.0631], ["C", 0.0, 0.6667, 0.0631], ["C", 0.0, 0.1667, 0.0631], ["Si", 0.1667, 0.5, 0.1011], ["Si", 0.3333, 0.8333, 0.1011], ["Si", 0.1667, 1.0, 0.1011], ["Si", 0.3333, 0.3333, 0.1011], ["Si", 0.5, 0.6667, 0.1011], ["Si", 0.5, 0.1667, 0.1011], ["Si", 0.6667, 0.5, 0.1011], ["Si", 0.8333, 0.8333, 0.1011], ["Si", 0.6667, 1.0, 0.1011], ["Si", 0.8333, 0.3333, 0.1011], ["Si", 0.0, 0.6667, 0.1011], ["Si", 0.0, 0.1667, 0.1011], ["C", 0.1667, 0.6667, 0.1137], ["C", 0.3333, 0.0, 0.1137], ["C", 0.1667, 0.1667, 0.1137], ["C", 0.3333, 0.5, 0.1137], ["C", 0.5, 0.8333, 0.1137], ["C", 0.5, 0.3333, 0.1137], ["C", 0.6667, 0.6667, 0.1137], ["C", 0.8333, 0.0, 0.1137], ["C", 0.6667, 0.1667, 0.1137], ["C", 0.8333, 0.5, 0.1137], ["C", 0.0, 0.8333, 0.1137], ["C", 0.0, 0.3333, 0.1137], ["Si", 0.1667, 0.6667, 0.1516], ["Si", 0.3333, 0.0, 0.1516], ["Si", 0.1667, 0.1667, 0.1516], ["Si", 0.3333, 0.5, 0.1516], ["Si", 0.5, 0.8333, 0.1516], ["Si", 0.5, 0.3333, 0.1516], ["Si", 0.6667, 0.6667, 0.1516], ["Si", 0.8333, 0.0, 0.1516], ["Si", 0.6667, 0.1667, 0.1516], ["Si", 0.8333, 0.5, 0.1516], ["Si", 0.0, 0.8333, 0.1516], ["Si", 0.0, 0.3333, 0.1516], ["C", 1.0, 0.5, 0.1641], ["C", 0.1667, 0.8333, 0.1641], ["C", 0.0, 0.0, 0.1641], ["C", 0.1667, 0.3333, 0.1641], ["C", 0.3333, 0.6667, 0.1641], ["C", 0.3333, 0.1667, 0.1641], ["C", 0.5, 0.5, 0.1641], ["C", 0.6667, 0.8333, 0.1641], ["C", 0.5, 1.0, 0.1641], ["C", 0.6667, 0.3333, 0.1641], ["C", 0.8333, 0.6667, 0.1641], ["C", 0.8333, 0.1667, 0.1641], ["Si", 1.0, 0.5, 0.2021], ["Si", 0.1667, 0.8333, 0.2021], ["Si", 0.0, 0.0, 0.2021], ["Si", 0.1667, 0.3333, 0.2021], ["Si", 0.3333, 0.6667, 0.2021], ["Si", 0.3333, 0.1667, 0.2021], ["Si", 0.5, 0.5, 0.2021], ["Si", 0.6667, 0.8333, 0.2021], ["Si", 0.5, 1.0, 0.2021], ["Si", 0.6667, 0.3333, 0.2021], ["Si", 0.8333, 0.6667, 0.2021], ["Si", 0.8333, 0.1667, 0.2021], ["C", 0.1667, 0.6667, 0.2148], ["C", 0.3333, 0.0, 0.2148], ["C", 0.1667, 0.1667, 0.2148], ["C", 0.3333, 0.5, 0.2148], ["C", 0.5, 0.8333, 0.2148], ["C", 0.5, 0.3333, 0.2148], ["C", 0.6667, 0.6667, 0.2148], ["C", 0.8333, 0.0, 0.2148], ["C", 0.6667, 0.1667, 0.2148], ["C", 0.8333, 0.5, 0.2148], ["C", 0.0, 0.8333, 0.2148], ["C", 0.0, 0.3333, 0.2148], ["H", 0.1667, 0.6667, 0.2362], ["H", 0.3333, 0.0, 0.2362], ["H", 0.1667, 0.1667, 0.2362], ["H", 0.3333, 0.5, 0.2362], ["H", 0.5, 0.8333, 0.2362], ["H", 0.5, 0.3333, 0.2362], ["H", 0.6667, 0.6667, 0.2362], ["H", 0.8333, 0.0, 0.2362], ["H", 0.6667, 0.1667, 0.2362], ["H", 0.8333, 0.5, 0.2362], ["H", 0.0, 0.8333, 0.2362], ["H", 0.0, 0.3333, 0.2362], ["O", 0.4831, 0.8814, 0.8639], ["O", 0.8492, 0.1708, 0.9034], ["B", 0.5374, 0.7284, 0.732], ["O", 0.4967, 0.0266, 0.7605], ["B", 0.4848, 0.686, 0.9553], ["B", 0.6503, 0.5731, 0.7493], ["O", 0.4488, 0.6662, 0.711], ["O", 0.374, 0.1796, 0.5827], ["O", 0.3616, 0.0792, 0.9345], ["O", 0.8342, 0.9883, 0.9313], ["B", 0.559, 0.5378, 0.6094], ["B", 0.8192, 0.2054, 0.8787], ["B", 0.5577, 0.7402, 0.6332], ["O", 0.3137, 0.9281, 0.6215], ["O", 0.5024, 0.4779, 0.9696], ["B", 0.9161, 0.4171, 0.6084], ["O", 0.6283, 0.7034, 0.8128], ["B", 0.9862, 0.5132, 0.9202], ["B", 0.4621, 0.887, 0.7556], ["B", 0.7652, 0.4702, 0.818], ["O", 0.6264, 0.9147, 0.7977], ["B", 0.3034, 0.6956, 0.7878], ["O", 0.471, 0.0006, 0.967], ["B", 0.8337, 0.6563, 0.6752], ["B", 0.1069, 0.0826, 0.7177], ["B", 0.356, 0.7953, 0.8758], ["O", 0.7566, 0.6049, 0.7675], ["B", 0.1539, 0.5415, 0.697], ["O", 0.1728, 0.9668, 0.6531], ["O", 0.9142, 0.3362, 0.8689], ["O", 0.0522, 0.1966, 0.7624], ["O", 0.9815, 0.0, 0.7329], ["B", 0.1786, 0.6845, 0.8899], ["B", 0.8893, 0.0508, 0.9552], ["O", 0.0115, 0.4874, 0.9707], ["O", 0.3591, 0.1072, 0.6827], ["O", 0.0013, 0.3765, 0.7482], ["O", 0.6373, 0.3082, 0.5799], ["B", 0.777, 0.0299, 0.9115], ["O", 0.6273, 0.8275, 0.581], ["O", 0.3004, 0.2355, 0.7743], ["O", 0.6525, 0.9299, 0.8988], ["O", 0.5773, 0.4386, 0.7374], ["B", 0.8481, 0.5513, 0.7714], ["O", 0.289, 0.4177, 0.7579], ["O", 0.1096, 0.0323, 0.6929], ["B", 0.0305, 0.3165, 0.7691], ["B", 0.0524, 0.6408, 0.6638], ["B", 0.5723, 0.3074, 0.7401], ["O", 0.1904, 0.8531, 0.5811], ["O", 0.1045, 0.7281, 0.6415], ["O", 0.0636, 0.4462, 0.9286], ["O", 0.0415, 0.3503, 0.7952], ["B", 0.3754, 0.5294, 0.6999], ["B", 0.5726, 0.468, 0.6868], ["O", 0.7431, 0.1351, 0.7739], ["B", 0.5544, 0.7704, 0.8046], ["O", 0.8821, 0.7828, 0.6616], ["B", 0.7987, 0.8084, 0.6446], ["O", 0.9847, 0.3435, 0.6166], ["O", 0.6997, 0.5959, 0.6868], ["O", 0.8436, 0.7121, 0.5824], ["B", 0.6271, 0.146, 0.7648], ["O", 0.2123, 0.8781, 0.9656], ["O", 0.6978, 0.3642, 0.9673], ["O", 0.6999, 0.1049, 0.8645], ["O", 0.2292, 0.4687, 0.6978], ["O", 0.5703, 0.3407, 0.6821], ["B", 0.0147, 0.5061, 0.7403], ["O", 0.8513, 0.8571, 0.6196], ["O", 0.5112, 0.8238, 0.6211], ["O", 0.6178, 0.7847, 0.9667], ["O", 0.8454, 0.1405, 0.9673], ["O", 0.3262, 0.1939, 0.97], ["O", 0.1313, 0.3172, 0.5832], ["O", 0.4137, 0.3346, 0.9305], ["O", 0.4555, 0.9755, 0.5819], ["O", 0.31, 0.7827, 0.9027], ["B", 0.457, 0.4649, 0.9436], ["O", 0.8091, 0.4128, 0.6239], ["O", 0.5539, 0.8589, 0.7412], ["B", 0.0774, 0.4816, 0.807], ["O", 0.3593, 0.6691, 0.9671], ["O", 0.9812, 0.0132, 0.9675], ["O", 0.6451, 0.2819, 0.7602], ["O", 0.1468, 0.3612, 0.9667], ["O", 0.2268, 0.6969, 0.8635], ["O", 0.44, 0.458, 0.6899], ["O", 0.4636, 0.4751, 0.7941], ["B", 0.2226, 0.2615, 0.753], ["B", 0.9982, 0.2754, 0.5945], ["B", 0.3605, 0.3827, 0.7775], ["O", 0.4672, 0.5912, 0.9342], ["B", 0.0759, 0.4277, 0.9552], ["O", 0.962, 0.4895, 0.5838], ["O", 0.9364, 0.5628, 0.7509], ["O", 0.8567, 0.4875, 0.9306], ["B", 0.8001, 0.4922, 0.9549], ["O", 0.7836, 0.4001, 0.8392], ["O", 0.9854, 0.9736, 0.5821], ["B", 0.5097, 0.2455, 0.5945], ["O", 0.6151, 0.6775, 0.745], ["O", 0.5187, 0.4934, 0.5833], ["O", 0.6592, 0.5028, 0.8202], ["O", 0.8559, 0.5011, 0.7962], ["B", 0.2163, 0.0399, 0.6765], ["O", 0.1384, 0.5879, 0.6724], ["O", 0.8691, 0.1783, 0.5819], ["B", 0.9513, 0.0529, 0.755], ["B", 0.7346, 0.0053, 0.781], ["B", 0.6759, 0.4006, 0.6222], ["B", 0.1968, 0.8736, 0.6386], ["B", 0.612, 0.9726, 0.876], ["O", 0.834, 0.9738, 0.7707], ["O", 0.2174, 0.207, 0.7274], ["O", 0.1616, 0.606, 0.7933], ["B", 0.3451, 0.9813, 0.9549], ["O", 0.8354, 0.6246, 0.9667], ["O", 0.3343, 0.7787, 0.7655], ["O", 0.9226, 0.598, 0.6766], ["O", 0.5408, 0.271, 0.6211], ["O", 0.4067, 0.6957, 0.8042], ["B", 0.32, 0.9189, 0.5948], ["O", 0.6656, 0.7882, 0.6517], ["O", 0.3644, 0.6937, 0.5826], ["B", 0.4968, 0.7848, 0.5944], ["O", 0.0976, 0.5747, 0.7187], ["O", 0.6644, 0.5229, 0.6223], ["O", 0.4976, 0.2022, 0.7217], ["O", 0.0435, 0.6088, 0.8994], ["B", 0.8946, 0.8453, 0.595], ["B", 0.9091, 0.4037, 0.846], ["B", 0.4713, 0.2172, 0.6954], ["O", 0.4951, 0.6017, 0.6226], ["B", 0.3705, 0.2049, 0.9439], ["B", 0.5846, 0.5601, 0.8085], ["O", 0.0341, 0.4802, 0.8323]]}, "definitions": "The barrier for holes is the channel's valence edge less the insulator's, and that for electrons is the insulator's conduction edge less the channel's. By our own rule, the glass's valence edge passes over one filled level for every 20 anions, which in oxides usually puts it 0.2 to 0.7 eV under the highest, and with nitrogen can put it further. Its conduction edge passes over up to as many empty levels that are spread over fewer than ten atoms.", "run_times": ["r²SCAN and HSE06 on the channel's crystal (8 atoms): 8 s on 16 vCPUs (Intel Xeon).", "melt, quench and vibrations of the glass with PET-MAD, 6 runs (130 atoms): 1,594 to 1,760 s each on 4 vCPUs (Intel Xeon).", "r²SCAN relaxation of the glass in the DFT code, 6 runs (130 atoms): 505 to 1,236 s each on 16 vCPUs (AMD EPYC, Intel Xeon).", "levels of the glass in the DFT code, once with HSE06 and twice with dielectric-dependent PBE0, 6 runs (130 atoms): 222 to 370 s each on 16 vCPUs (AMD EPYC, Intel Xeon).", "melt and quench of the insulator on the channel with PET-MAD, 10 runs (305 atoms): 872 to 2,175 s each on 16 vCPUs (AMD EPYC, Intel Xeon).", "r²SCAN relaxation of the stack in the DFT code, 10 runs (401 atoms): 221 to 956 s each on 16 vCPUs (AMD EPYC, Intel Xeon)."]}